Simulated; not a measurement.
{"what": "Modifying a surface, as before an etch: added H, on bare amorphous InGaZnO₄", "coverage": "4 H atoms in the cell, which is 3.4 per nm²", "series": "The coverage changes, through 4, 6, 8, 14 and 18 in the cell.", "method": "Plane-wave PAW DFT in our DFT code, with a smooth cutoff centred on 570 eV, a Γ-centred 2×2 mesh, a dipole correction, and Gaussian smearing of 0.02 eV, extrapolated to zero. Slabs and gases were relaxed in r²SCAN+rVV10. RPBE, rev-vdW-DF2 and HSE06 are single points on the r²SCAN+rVV10 structures and lattice, and of those only rev-vdW-DF2 has dispersion. The cell keeps the untreated lattice, so a modified layer can be strained. Energies have no zero-point, thermal or spin–orbit terms, and none is a barrier. Each slab's energy had a search for lower electronic states, spin-polarised ones included (a lighter one in HSE06). Each gas is the lowest of a few shapes, in each functional's own lowest spin, which needn't be the measured ground state.", "starting_surface": "Ga₁₂In₁₂Zn₁₂H₆O₅₁, over 116.4 Å². The slab was cut from a glass that the learned potential PET-MAD-S 1.6 quenched from the melt, and that r²SCAN+rVV10 relaxed to zero stress. Its lower part is held, and carries three split water molecules. That potential placed the water, and annealed the slab, and r²SCAN+rVV10 then chose among several forms. This is one patch of 1.2 nm² of one glass, whose sites differ from each other and from other patches'.", "search": "Basin hopping with short anneals, on the learned potentials PET-MAD-XS and PET-MAD-S (1.6), which have no spin, tried 3,661 structures, with the added atoms on the surface, in its bonds and beneath it. From the lowest, 400 more were tried on another learned potential. The lowest structures at a neighbouring coverage (after a further search) were also tried here, first on a learned potential. The surface's own atoms could move, but none was added or lost. A structure didn't count if a molecule had come off (but for a hydride that hydrogen bonds hold), if two like added atoms had bonded, if one lay among the held atoms, or if it stood over 6 Å above the starting top. DFT calculated 20 of them and relaxed 8, with PET-MAD-S choosing the optimiser's steps. The lowest in this cell needn't be the real surface's form, nor one that it can reach.", "known_errors": "This surface's values haven't been checked against measurements. On elemental metals, r²SCAN+rVV10 overbound 14 measured adatoms by a mean 12% of their bonds (0.41 eV), and RPBE erred by 5%. Against nine measured enthalpies of reactions among main-group gases, the bare electronic energies were off by a mean 2% (0.16 eV) in r²SCAN+rVV10, 8% in RPBE, 5% in rev-vdW-DF2 and 2% in HSE06. Against four of tungsten's fluorides, which also lack spin–orbit coupling, r²SCAN+rVV10 overbound by a mean 7% (0.9 eV). Removal energies haven't been checked against measurements, and aren't etch rates. They can jump by several eV between coverages, with how well the hole heals. Of about 1,600 whose remaining atoms another calculation also reached, a fifth were over 10% lower with the rest in its lowest known form. RPBE's removal energies can be far below the others'. In one test each on Si, TiN and HfO₂, relaxing the slabs in RPBE at its own volume raised them by 1, 5 and 19% (up to 0.65 eV), which closed under a fifth of that difference. A second search, twice as hard and from another seed, ended over 0.05 eV a cell above or below the first in 3 of 78 plain overlayers, and in 33 of 76 rebuilt layers. Those 33 differed by a median 3% of the mean reaction energy (0.04 eV), and four by over 10%. On the same structures and one k-point, VASP differed from our DFT code by a mean 0.7% in both 173 reaction energies (0.01 eV) and 100 removal energies (0.03 eV). Lower structures can still have been missed. A rebuilt layer's shift of levels depends on the structure that its search ended in, which all the methods share. In 76 such layers a second search moved it by a mean 22% (0.24 eV) in r²SCAN+rVV10, and by up to 2 eV, with a change of sign. It moved 78 plain overlayers' shifts by a mean 4%, and seven of those by 0.05 to 0.5 eV.", "lowest_structure_in_r²SCAN+rVV10": "Back bonds broken in the cell: 5. Added atoms that lie beneath a neighbour, other than H on N, O or a halogen: 0. Atoms other than H, N, O, S and halogens that lie over 1.2 Å from the starting places that they best match: 1 Ga (up to 1.8 Å) and 1 In (up to 1.3 Å). New bonds among the surface's own atoms: 2 Ga–O and 3 Zn–O.", "reaction_energies_eV (negative is downhill)": [{"reaction": "1/2 H₂(g) → H(surface)", "mean_from_the_starting_surface": {"r²SCAN+rVV10": -0.84, "RPBE": -0.71, "rev-vdW-DF2": -0.84, "HSE06": -0.83}, "methods_on_its_sign": "they agree"}, {"reaction": "H(g) → H(surface)", "mean_from_the_starting_surface": {"r²SCAN+rVV10": -3.17, "RPBE": -2.99, "rev-vdW-DF2": -3.27, "HSE06": -3.1}, "methods_on_its_sign": "they agree"}], "taking_off_an_atom": {"about": "The energy to take one atom of the surface into the gas, alone or with ligands from within 5 Å. PET-MAD-S ranked up to 12 unlike atoms that have enough within that reach, mostly with only their own and the nearest others, and DFT relaxed what the easiest of those left behind. That had no further search, so each value is an upper bound on its reaction's energy in this cell. A lone atom was taken from a modified site. Bonds and moves are net changes, since a like atom can drop into the hole. Only these products were tried.", "from_this_surface": [{"leaves_as": "H₂O(g)", "its_unpaired_electrons_in_r²SCAN+rVV10": 0, "energy_eV": {"r²SCAN+rVV10": 2.11, "RPBE": 1.45, "rev-vdW-DF2": 2.06, "HSE06": 1.75}, "methods_on_the_sign": "they agree", "bonds_cut": {"In–O": 1, "Ga–O": 1, "O–H": 1}, "net_bonds_gained_by_the_rest": {"Ga–In": 1, "In–O": 1, "Ga–O": -1, "Zn–O": -1}, "its_ligands": "It had 1 of its 2 ligands, and took 1 from other atoms.", "atoms_tried": 12, "largest_move_of_the_rest_Å": 1.38}]}, "the_modified_layer": {"about": "All in r²SCAN+rVV10, as means over each group. For the surface's own atoms, two numbers are the values before and after the modification. Bonds are judged by distance. A back bond joins two of the starting surface's atoms, other than H and terminal groups, and counts as broken once it's 25% longer or another atom has gone into it. ICOHP (more negative for a stronger covalent bond, and not a bond energy) and the bond order ICOBI come from our DFT code's own, still provisional projection, and compare only between bonds of the same elements. Bader's charges are left out where their basins are in doubt. Löwdin's depend on the projection, and show only trends.", "added_atoms": [{"atoms": "3 H, bonded to 1 O", "height_over_those_Å": 0.24, "Bader_charge_e": 0.61, "Löwdin_charge_e": 0.39, "H–O": {"length_Å": 0.995, "range_Å": [0.96, 1.05], "ICOHP_eV": -8.89, "ICOBI": 0.72}}, {"atoms": "1 H, bonded to 1 Ga", "height_over_those_Å": 1.33, "Bader_charge_e": -0.34, "Löwdin_charge_e": -0.11, "H–Ga": {"length_Å": 1.536, "ICOHP_eV": -6.11, "ICOBI": 0.86}}], "lowest_and_highest_added_atom_over_the_starting_top_Å": [-1.56, 0.55], "mean_distance_to_the_nearest_like_added_atom_Å": {"H": 3.75}, "the_surface's_atoms": [{"atoms": "1 Ga, bonded to 1 H of the added atoms", "rise_Å": -0.08, "Bader_charge_e": [1.89, 1.65], "change_of_Löwdin_charge_e": -0.24, "back_bonds_an_atom": {"before": 4.0, "kept": 3.0, "broken": 1.0}, "kept_back_bonds": {"to": "O", "length_Å": [1.881, 1.883], "ICOHP_eV": [-5.54, -5.46], "ICOBI": [0.596, 0.608]}}, {"atoms": "3 O, bonded to 1 H of the added atoms", "rise_Å": -0.34, "Bader_charge_e": [-1.21, -1.29], "change_of_Löwdin_charge_e": 0.01, "back_bonds_an_atom": {"before": 2.0, "kept": 1.7, "broken": 0.3, "new": {"Zn": 0.3}}, "kept_back_bonds": {"to": "Ga, In", "length_Å": [1.867, 2.034], "ICOHP_eV": [-6.58, -4.72], "ICOBI": [0.811, 0.547]}}], "broken_back_bonds_in_the_cell": 5}, "levels_eV": {"about": "The edges are the highest filled and lowest empty levels on the mesh, from the vacuum over the top face. The whole slab's are often states of its untreated back, so the upper half's take only levels with a third or more of their weight above about the starting slab's middle, and can jump by 1 eV or more as a level crosses that share. They are a thin slab's, which may be surface states, and aren't the bulk's ionisation energy or electron affinity.", "edges": {"r²SCAN+rVV10": {"before": {"whole_slab": [-7.22, -5.3], "upper_half": [-7.22, -5.3]}, "after": {"whole_slab": [-5.7, -4.46], "upper_half": [-5.7, -4.46]}}, "HSE06": {"before": {"whole_slab": [-8.01, -4.99], "upper_half": [-8.01, -4.99]}, "after": {"whole_slab": [-5.93, -4.16], "upper_half": [-5.93, -4.16]}}}, "rise_of_the_vacuum_level_over_the_held_atoms'_potential": {"r²SCAN+rVV10": -0.79, "RPBE": -0.78, "rev-vdW-DF2": -0.84, "HSE06": -0.81}}, "other_structures": {"others_that_r²SCAN+rVV10_relaxed_to_within_0.01_to_0.2_eV_a_cell": 2}, "structure": {"about": "Relaxed in r²SCAN+rVV10, in Cartesian Å, and without its 57 deepest atoms.", "cell": [[10.829, 0.0, 0.0], [0.318, 10.751, 0.0], [0.0, 0.0, 31.0]], "added": ["H 9.79 9.62 13.91", "H 6.17 9.60 12.79", "H 10.17 3.21 12.78", "H 2.74 4.31 11.80"], "others": ["O 9.47 9.71 13.01", "In 1.69 2.03 13.00", "O 0.25 3.73 12.77", "O 10.74 6.93 12.63", "O 8.88 2.55 12.54", "Zn 9.10 0.73 12.08", "O 3.24 3.49 11.98", "Ga 9.65 8.20 11.88", "Ga 10.74 5.25 11.82", "O 2.79 8.86 11.73", "Zn 1.61 7.46 11.70", "Ga 6.92 9.44 11.46", "O 0.19 1.01 11.32", "Ga 8.15 3.56 11.25", "O 8.06 8.00 11.06", "Zn 1.61 10.22 11.05", "O 1.56 5.64 10.98", "O 6.39 3.11 10.97", "O 9.14 5.12 10.93", "O 7.63 0.15 10.89", "Ga 4.57 3.31 10.71", "O 10.90 8.86 10.65", "Zn 4.02 8.77 10.28", "O 5.89 8.78 10.03", "O 4.40 1.65 9.89", "In 6.61 1.40 9.58", "In 10.57 1.93 9.53", "O 4.29 4.61 9.47", "O 8.81 3.06 9.44", "O 2.69 10.34 9.34", "Ga 7.13 7.61 9.22", "O 7.17 5.75 9.18", "In 2.46 5.53 9.15", "Ga 10.26 9.20 8.99", "O 3.30 7.45 8.94", "Ga 8.81 4.96 8.88"]}, "run_times": ["r²SCAN+rVV10 relaxation of the starting surface in our DFT code, with other functionals' single points (93 atoms): 1,005 s on 16 vCPUs (Intel Xeon).", "r²SCAN+rVV10 relaxations of a gas in our DFT code, with other functionals' single points, 3 runs (1 to 3 atoms): 29 to 800 s each on 8 vCPUs (AMD EPYC).", "relaxations with the treatment undone, on the learned potential PET-MAD-S (1.6): 60 s on 16 vCPUs (AMD EPYC).", "HSE06 single points in our DFT code, from r²SCAN+rVV10's states (93 atoms): 36 s on one H200.", "basin hopping on the learned potentials PET-MAD-XS and PET-MAD-S (1.6), 3 runs (97 atoms): 722 to 1,161 s each on 16 vCPUs (AMD EPYC, Intel Xeon).", "random changes to structures, with no calculation, 2 runs: 6 to 8 s each on 4 vCPUs (Intel Xeon).", "relaxations with a learned potential, and not DFT, 3 runs (97 atoms): 2 to 38 s each on one shared H100.", "r²SCAN+rVV10 relaxations of a coverage's candidates in our DFT code, with other functionals' single points (97 atoms): 3,010 s on 16 vCPUs (AMD EPYC).", "r²SCAN+rVV10 relaxations of the surfaces that products leave behind, in our DFT code, with other functionals' single points (94 atoms): 537 s on 16 vCPUs (AMD EPYC).", "HSE06 single points in our DFT code, from r²SCAN+rVV10's states (97 atoms): 2,446 s on 32 vCPUs (AMD EPYC 9755)."]}